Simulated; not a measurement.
{"formula": "Rb2SnBr6", "space_group": "Fm-3m", "property": "band gap", "method": {"name": "HSE06, without phonons or spin–orbit coupling, but for the values that name the coupling", "program": "dft", "known_error": "In our tests on 31 oxides and halides of Zn, Cd, Ga, In, Ge, Sn or Sb, HSE06's gap was nearly always narrower than the measured one, by 0.55 eV on average."}, "notes": ["The change that spin–orbit coupling makes to the gap is from HSE06 made self-consistent with it."], "structure": {"cell": {"a": 10.588}, "sites": [["Rb", "8c", 0.25, 0.25, 0.25], ["Sn", "4a", 0, 0, 0], ["Br", "24e", 0.2468, 0, 0]], "relaxed_in": "r²SCAN+rVV10", "starting_structure": "a calculated one from the Materials Project"}, "values": {"band_gap_eV": 2.24, "gap_type": "direct", "valence_top_at": "Γ", "conduction_bottom_at": "Γ", "least_direct_gap_eV": 2.24, "band_gap_with_spin_orbit_eV": 2.13, "least_direct_gap_with_spin_orbit_eV": 2.13}, "ground_state": {"method": "r²SCAN+rVV10", "program": "dft", "energy_above_hull_meV_per_atom": 0, "band_gap_eV": 1.55, "band_gap_with_spin_orbit_eV": 1.46, "magnetic_order": "none"}, "run_times": {"this_property": ["HSE06 single point with band energies (9 atoms, 3×3×3 k-mesh, bands at 3 k-points): 17 s on 16 vCPUs (AMD EPYC).", "HSE06 single point (9 atoms, 16 k-points): 6 s on 16 vCPUs (Intel Xeon).", "HSE06+SOC single point (9 atoms, 16 k-points): 18 s on 16 vCPUs (AMD EPYC).", "Together these used 11 vCPU-minutes."]}}